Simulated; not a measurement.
{"formula": "FeZr2S4", "space_group": "Cm", "property": "infrared spectrum", "method": {"name": "r²SCAN, from the harmonic vibrations at Γ and the Born charges, with those charges from Berry phases, and with the electronic permittivity in PBEsol+U (U = 3.5 eV on Fe)", "program": "dft", "known_error": "In our tests of r²SCAN on 200 measured infrared and Raman lines of 41 crystals, half of the frequencies were within 1.6% and nine in ten within 7%, soft ones worst, but no intensity was compared with a measurement; none of those tests was on a magnet."}, "notes": ["By symmetry, the optical modes are 12A′ + 6A″, seen in both Raman and infrared spectra.", "Only a few kinds of bond are examined in naming a mode's motion, so it may also stretch others.", "The magnetic order has less symmetry than the atoms, and the modes are averaged over its domains, so any splitting that it causes is left out.", "The lines are at their harmonic, transverse frequencies. Stability away from Γ wasn't calculated. Intensities are areas, averaged over directions and for a mole of the formula as it's written. A relative one has the largest as 100. Brackets give the direction of the field that is absorbed. Only the main shares of the kinetic energy are given.", "The remaining notes are on the crystal's structure and ground state.", "r²SCAN's large moments can open a gap in a chalcogenide or pnictide of Fe, Co or Ni that is really a metal, as FeSe is, though a real gap may also be over twice as wide.", "r²SCAN can choose the wrong magnetic order, or give one to a crystal that really has none.", "r²SCAN puts the magnetic metals Cr, Fe and Co too low in energy beside many of their compounds, so this crystal's energy above the hull may be too high."], "caution": "Some of these results are doubtful; see the notes after them.", "structure": {"cell": {"a": 13.494, "b": 3.693, "c": 6.325, "beta": 117.74}, "sites": [["Fe", "2a", 0, 0, 0], ["Zr", "2a", 0.1819, 0, 0.859], ["Zr", "2a", 0.6765, 0, 0.3302], ["S", "2a", 0.0573, 0, 0.3978], ["S", "2a", 0.3055, 0, 0.3041], ["S", "2a", 0.5501, 0, 0.8729], ["S", "2a", 0.8042, 0, 0.804]], "relaxed_in": "r²SCAN", "starting_structure": "a calculated one from the Materials Project"}, "values": {"infrared_active_lines": 18, "strongest_line_cm-1": 233, "its_intensity_km_per_mol": 652, "total_intensity_km_per_mol": 3270, "highest_polar_longitudinal_frequency_cm-1": 392, "lines": [{"frequency_cm-1": 114, "symmetry": "A′ (⊥ b)", "relative_intensity": 9, "raman_active": true, "kinetic_energy": "Zr 77%, S 15%"}, {"frequency_cm-1": 114, "symmetry": "A″ (∥ b)", "relative_intensity": 0, "raman_active": true, "kinetic_energy": "Zr 69%, S 20%"}, {"frequency_cm-1": 144, "symmetry": "A′ (⊥ b)", "relative_intensity": 56, "raman_active": true, "kinetic_energy": "Zr 63%, S 25%"}, {"frequency_cm-1": 154, "symmetry": "A″ (∥ b)", "relative_intensity": 31, "raman_active": true, "kinetic_energy": "Fe 52%, Zr 30%, S 18%"}, {"frequency_cm-1": 171, "symmetry": "A′ (⊥ b)", "relative_intensity": 9, "raman_active": true, "kinetic_energy": "Fe 47%, Zr 33%, S 20%"}, {"frequency_cm-1": 214, "symmetry": "A″ (∥ b)", "relative_intensity": 99, "raman_active": true, "kinetic_energy": "S 72%, Zr 28%"}, {"frequency_cm-1": 219, "symmetry": "A′ (⊥ b)", "relative_intensity": 4, "raman_active": true, "kinetic_energy": "Fe 55%, S 30%"}, {"frequency_cm-1": 233, "symmetry": "A′ (⊥ b)", "relative_intensity": 100, "raman_active": true, "kinetic_energy": "S 65%, Zr 23%"}, {"frequency_cm-1": 233, "symmetry": "A″ (∥ b)", "relative_intensity": 18, "raman_active": true, "kinetic_energy": "S 99%"}, {"frequency_cm-1": 252, "symmetry": "A″ (∥ b)", "relative_intensity": 49, "raman_active": true, "kinetic_energy": "S 79%, Zr 21%"}, {"frequency_cm-1": 266, "symmetry": "A′ (⊥ b)", "relative_intensity": 4, "raman_active": true, "kinetic_energy": "S 77%, Zr 21%"}, {"frequency_cm-1": 283, "symmetry": "A′ (⊥ b)", "relative_intensity": 3, "raman_active": true, "kinetic_energy": "S 87%"}, {"frequency_cm-1": 292, "symmetry": "A′ (⊥ b)", "relative_intensity": 4, "raman_active": true, "kinetic_energy": "S 81%, Zr 18%"}, {"frequency_cm-1": 315, "symmetry": "A′ (⊥ b)", "relative_intensity": 30, "raman_active": true, "kinetic_energy": "S 82%", "motion": "stretches Fe–S"}, {"frequency_cm-1": 327, "symmetry": "A′ (⊥ b)", "relative_intensity": 4, "raman_active": true, "kinetic_energy": "S 77%, Zr 19%"}, {"frequency_cm-1": 355, "symmetry": "A′ (⊥ b)", "relative_intensity": 53, "raman_active": true, "kinetic_energy": "S 80%", "motion": "stretches Fe–S"}, {"frequency_cm-1": 367, "symmetry": "A′ (⊥ b)", "relative_intensity": 21, "raman_active": true, "kinetic_energy": "S 91%", "motion": "stretches Fe–S"}, {"frequency_cm-1": 391, "symmetry": "A″ (∥ b)", "relative_intensity": 6, "raman_active": true, "kinetic_energy": "S 77%, Fe 21%", "motion": "stretches Fe–S"}]}, "ground_state": {"method": "r²SCAN", "program": "dft", "energy_above_hull_meV_per_atom": 25, "magnetic_order": "antiferromagnetic"}, "notes_on_the_results": {"notes": ["HSE06 gave no electronic permittivity. The response to a field didn't converge with the k-points of our usual mesh, and no finer one was run. So PBEsol stood in for HSE06, with a U of 3.5 eV on Fe. In our tests PBEsol+U's value was 8 to 34% above HSE06's in seven magnets, and 81% in one with a narrow gap, so it doesn't compare well with another crystal's in HSE06.", "The second strongest line, at 214 cm⁻¹, is 99% as strong as the strongest, so a small error could make them change places.", "The Born charges, as means over directions and each element's atoms, are −0.20 for Fe, 3.99 for Zr and −1.95 for S. A line's dipole needn't follow from the mean Born charges, since their principal values run from −1.96 to 2.05 for Fe, from 0.83 to 8.28 for Zr and from −3.39 to −0.42 for S.", "The remaining notes are on the crystal's structure and ground state.", "Learned potentials relaxed some other structures of this formula and put them higher, and DFT didn't calculate them, so one may still be lower.", "A non-collinear magnetic order, of which none was calculated, is likely to be lower."]}, "run_times": {"this_property": ["r²SCAN finite-difference Γ-point phonons with their ground state (14 atoms, 180 k-points, spin-polarised): 18 min on 16 vCPUs (AMD EPYC).", "r²SCAN single point with Berry-phase polarisation, 43 runs (14 atoms, 180 k-points, spin-polarised): 27 to 57 s each on 16 vCPUs, summing to 30 min.", "HSE06 single point (14 atoms, 36 k-points, spin-polarised): 47 s on 16 vCPUs (AMD EPYC).", "HSE06 DFPT permittivity and Born charges with their ground state (14 atoms, 36 k-points, 6×6×6 k-mesh for the field's response in a reduced basis, 2×2×2 k-mesh for the exact exchange in that response, spin-polarised): 1.8 h on 32 vCPUs (AMD EPYC).", "PBEsol+U single point, 12 runs (14 atoms, spin-polarised): from 17 s (3×3×3 k-mesh, light settings) to 40 s (48 k-points) on 4 vCPUs (AMD EPYC), summing to 5.2 min.", "PBEsol+U single point (14 atoms, 180 k-points, spin-polarised): 25 s on 16 vCPUs (AMD EPYC).", "PBEsol+U search for the lowest filling of the orbitals, 2 runs (14 atoms, 12 k-points, spin-polarised, light settings): 8 to 26 s each on 4 vCPUs (AMD EPYC).", "PBEsol+U single point with band energies, 3 runs (14 atoms, 180 k-points, spin-polarised): from 32 s (bands at 15 k-points) to 85 s (bands at 260 k-points) on 16 vCPUs, summing to 2.6 min.", "PBEsol+U DFPT permittivity and Born charges with their ground state (14 atoms, 180 k-points, 6×6×6 k-mesh for the density and further k-points of its own for the field's response, spin-polarised): 8.9 min on 16 vCPUs (AMD EPYC).", "Together these used 74 vCPU-hours."]}}